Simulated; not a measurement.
{"formula": "La2ZnPtO6", "space_group": "P2_1/c", "property": "point defect", "of": {"defect": "Pt on La's site"}, "method": {"name": "HSE06 supercell at one k-point, with the atoms held where r²SCAN left them after a search in PBEsol, and corrected for its size", "program": "VASP 6.6.1, with our DFT code for the band gap and the permittivities, and pydefect 0.10.1 for the correction", "known_error": "This sort of defect wasn't checked systematically, but donors' levels deeper than 0.1 eV were 0.3 eV from measured ones on average, and anion vacancies' 0.5 eV."}, "notes": ["Charges from +3 to −1 were calculated, in a supercell of 80 atoms whose images lie 11.2 Å apart. There, at one mean-value k-point, away from Γ, VASP relaxed 19 defect structures with PBEsol, and then, with r²SCAN, the best at each charge that the defect held. A relaxation stops, often at its first step in the second functional, once it is predicted to gain under 4 meV more in the first or 8 meV in the second, and that gain is counted. One that runs out of steps may have up to 50 meV left. The size correction (after Kumagai and Oba) uses a static permittivity of 20 to 21 by axis.", "Where Pt has a partly filled d or f shell, its levels are less sure, since its structures and spins come from semilocal functionals, and a hybrid too can misplace such a shell.", "Only the nearest neighbours are listed, so longer bonds may be left out.", "In such a compound of Pt, HSE06's gap may be too wide as well as too narrow, and the levels' depths err with it.", "The remaining notes are on the crystal's structure and ground state.", "The gap of an oxide of Zn, Cd, In or tetravalent Sn in r²SCAN is often half the real one."], "caution": "Some of these results are doubtful; see the notes after them.", "structure": {"cell": {"a": 5.591, "b": 5.7, "c": 9.703, "beta": 125.19}, "sites": [["La", "4e", 0.2607, 0.0494, 0.7495], ["Zn", "2a", 0, 0, 0], ["Pt", "2d", 0.5, 0, 0.5], ["O", "4e", 0.1648, 0.0213, 0.2525], ["O", "4e", 0.2553, 0.7037, 0.0464], ["O", "4e", 0.3462, 0.2106, 0.0475]], "relaxed_in": "r²SCAN", "starting_structure": "a calculated one from the Open Quantum Materials Database"}, "values": {"host_band_gap_eV": 3.35, "stable_charges": [1, -1], "further_charges_may_be_stable": true, "transition_levels": [{"charges": "+1/-1", "above_valence_band_eV": 1.31, "below_conduction_band_eV": 2.04}]}, "ground_state": {"method": "r²SCAN", "program": "our DFT code", "energy_above_hull_meV_per_atom": 0, "magnetic_order": "none"}, "notes_on_the_results": {"notes": ["VASP then ran HSE06 on four of the defect's structures and on the perfect cell, with the atoms held. Those are the states that were stable in r²SCAN or might become so, with any other spin that lay lowest in PBEsol but that neither of the two could hold, and the hybrid hasn't tested any other charge. The valence-band top is the perfect cell's highest level, moved by r²SCAN's step from its k-point to the true top, and the gap of 3.3 eV is HSE06's by our DFT code. These values leave out spin–orbit coupling, which narrows the ground state's gap by 0.10 eV.", "As the Fermi level rises through the gap, the defect's charge goes from +1 to −1. (+1/−1) lies 1.31 eV above the valence-band top and 2.04 eV below the conduction-band bottom. It takes more than one electron at once, but there the charge 0 lies 0.01 eV higher, so near that a negative U isn't shown.", "Counting from the valence-band top, the study from r²SCAN's energies, in the same gap, has (+1/−1) at 1.46 eV.", "At a charge of +1, it has 6 O at 2.06 to 2.21 Å, where La had 8 O at 2.40 to 2.80 Å (of which 2 O are now 3.24 to 3.37 Å away), and lies 0.4 Å off the site. At a charge of −1, it has 4 O at 2.01 to 2.11 Å, where La had 8 O at 2.40 to 2.80 Å (of which 4 O are now 3.23 to 3.57 Å away), and lies 0.7 Å off the site.", "At a charge of +2, HSE06 leaves a force of 0.8 eV/Å, net of any in the perfect cell, on an atom of a localised state that misses being stable by 0.14 eV, so that state might gain up to some tenths of an eV by relaxing."]}, "run_times": {"this_property": ["Our DFT code, r²SCAN single point (20 atoms, 36 k-points): 14 s on 4 vCPUs (AMD EPYC).", "Our DFT code, HSE06 single point (20 atoms, 32 k-points): 90 s on 16 vCPUs (AMD EPYC).", "Our DFT code, r²SCAN single point with band energies (20 atoms, 72 k-points, bands at 4 k-points): 20 s on 4 vCPUs (AMD EPYC).", "Our DFT code, r²SCAN DFPT Γ-point phonons, permittivity and Born charges with their ground state (20 atoms, 75 k-points, further k-points of its own for the field's response): 84 s on 16 vCPUs (AMD EPYC).", "pydefect, finite-size charge corrections, 23 runs: 2 to 3 s each on 4 vCPUs, summing to 62 s.", "Its runs, timed or not, include those on the perfect crystal, and the semilocal search for the defect's structures."]}}